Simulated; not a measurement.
{"material": "amorphous Ge₀.₅Hf₀.₅O₁.₄₅N₀.₃₆ on GaN", "family": "amorphous insulators on GaN and silicon carbide", "design": {"channel": "GaN", "host": "Hf", "guest": "Ge", "share": 0.5, "nitrogen": 0.2}, "what": "one cell of amorphous Ge₀.₅Hf₀.₅O₁.₄₅N₀.₃₆", "formula": "Hf19Ge19N14O55", "method": "Quenched from the melt with the learned potential PET-MAD, which also gave the vibrations, and relaxed with its cell in r²SCAN (our DFT code). The gap with vibrations is from one snapshot, so its difference from the gap at rest is noisy. A gap is at Γ. It passes over one filled level for every 20 anions, and up to as many empty ones that are spread over fewer than ten atoms. The optical permittivity is from r²SCAN in VASP.", "check_against_measurements": {"summary": "Barriers for holes were compared with 18 photoemission values from three groups, mostly of simple oxides on GaN. A change of insulator within one group's values was 0.63 eV off, against 1.03 eV for predicting no change, but among the metal oxides alone it was hardly better than predicting no change. Barriers for electrons failed the same check (1.6 eV off, no better than no change), and oxynitrides, the interface's own dipole and the other properties are unchecked.", "properties": {"barrier for holes": {"bar": "missed, with an error in a change of 0.63 eV, where 0.5 was allowed and predicting no change gives 1.03", "least_change_taken_as_resolved": "0.65 eV"}}, "failed": {"barrier for electrons": "an error in a change of 1.63 eV, against a bar of 0.50 and 1.60 for predicting no change"}}, "known_limit": "Against 12 measured cases on GaN and SiC, ten of this method's conduction edges were within about 0.8 eV, as often high as low. MgO's was about 3 eV too low, and that of an oxide of Al and Ti 1.5 eV too high. So a change in the barrier for electrons between insulators was no better than predicting none.", "caveats": ["By our own rule, a cell is partly crystallised if its cations' strongest Bragg peak is over half a perfect crystal's. Glassy ones have 0.15 to 0.4 of it, and some lie between.", "The hybrid's gaps of these glasses can miss those of real films by about 2 eV either way. Silica's is 9.9 eV against a measured 8.9 (Afanas'ev and Stesmans, 2000), and MgO's barriers on GaN are 2.3 eV for holes and 0.1 for electrons, against a measured 1.2 and 2.8 (Supardan and colleagues, 2019)."], "quench_ps": 14.1, "partly_crystallised": false, "density_g_cm3": 6.626, "optical_permittivity_zz": 3.756, "gap_ev": {"r2scan": 3.397, "hse06": 4.36, "dielectric_dependent_pbe0": 5.249, "dielectric_dependent_pbe0_with_vibrations": 5.086}, "cations": {"Ge": {"anions_around": 4.211, "median_bond_angstrom": 1.81}, "Hf": {"anions_around": 6.263, "median_bond_angstrom": 2.123}}, "largest_force_left_ev_angstrom": 0.039, "structure_from_learned_potential": {"lattice_angstrom": [[11.443, 0.0, 0.0], [0.0, 11.443, 0.0], [0.0, 0.0, 11.443]], "sites_fractional": [["O", 0.2859, 0.6716, 0.0363], ["Hf", 0.3214, 0.1261, 0.8233], ["O", 0.2426, 0.1577, 0.6728], ["O", 0.647, 0.654, 0.6069], ["Ge", 0.4868, 0.5344, 0.2211], ["Ge", 0.9081, 0.2647, 0.1044], ["Ge", 0.464, 0.3143, 0.6569], ["Ge", 0.4034, 0.3031, 0.1473], ["Ge", 0.8715, 0.9205, 0.3741], ["Hf", 0.4635, 0.9053, 0.6012], ["N", 0.9626, 0.1685, 0.9835], ["O", 0.5156, 0.7814, 0.4559], ["O", 0.5857, 0.7703, 0.2166], ["O", 0.8096, 0.5437, 0.7247], ["O", 0.3233, 0.5674, 0.7742], ["O", 0.5276, 0.5734, 0.0762], ["O", 0.1755, 0.29, 0.8652], ["Hf", 0.9372, 0.7832, 0.999], ["O", 0.6865, 0.0625, 0.9003], ["O", 0.7485, 0.174, 0.6675], ["O", 0.6036, 0.4832, 0.3029], ["O", 0.6953, 0.2857, 0.9186], ["O", 0.334, 0.0331, 0.3069], ["Ge", 0.2371, 0.2633, 0.5545], ["O", 0.9954, 0.926, 0.9287], ["N", 0.2097, 0.8329, 0.3269], ["O", 0.7428, 0.6632, 0.3851], ["O", 0.4586, 0.083, 0.9675], ["O", 0.0354, 0.4921, 0.757], ["N", 0.0996, 0.0689, 0.4149], ["O", 0.8915, 0.3397, 0.8143], ["O", 0.8784, 0.243, 0.4699], ["Hf", 0.4658, 0.1396, 0.3884], ["Hf", 0.8144, 0.18, 0.8293], ["Hf", 0.6112, 0.4549, 0.9579], ["O", 0.4064, 0.7364, 0.669], ["O", 0.6252, 0.8677, 0.7352], ["N", 0.8915, 0.0482, 0.2759], ["O", 0.5239, 0.2482, 0.5284], ["Hf", 0.9768, 0.1199, 0.5488], ["O", 0.6619, 0.0402, 0.1535], ["Ge", 0.7373, 0.5124, 0.3724], ["O", 0.9815, 0.5251, 0.4919], ["O", 0.3328, 0.3773, 0.6098], ["N", 0.31, 0.8986, 0.5199], ["O", 0.0699, 0.7758, 0.1198], ["O", 0.5997, 0.8585, 0.0256], ["Hf", 0.9826, 0.612, 0.6346], ["Ge", 0.0602, 0.042, 0.0042], ["N", 0.1355, 0.6078, 0.2425], ["Hf", 0.9944, 0.3766, 0.4029], ["Hf", 0.9028, 0.5072, 0.8974], ["Ge", 0.0874, 0.7584, 0.2751], ["N", 0.12, 0.0303, 0.1526], ["O", 0.8472, 0.7018, 0.8729], ["Hf", 0.7473, 0.7367, 0.7275], ["Hf", 0.3434, 0.7444, 0.4075], ["O", 0.7202, 0.4435, 0.5134], ["Ge", 0.0415, 0.1085, 0.2668], ["O", 0.1881, 0.4609, 0.0931], ["O", 0.4064, 0.6631, 0.2576], ["Hf", 0.5531, 0.9437, 0.8796], ["Hf", 0.6015, 0.1769, 0.0289], ["O", 0.1627, 0.3895, 0.3614], ["N", 0.0161, 0.2627, 0.2227], ["O", 0.8833, 0.978, 0.5156], ["Hf", 0.1337, 0.3057, 0.0332], ["Ge", 0.6855, 0.8812, 0.1581], ["O", 0.7603, 0.234, 0.1485], ["O", 0.9609, 0.3945, 0.0332], ["Ge", 0.1488, 0.6257, 0.0804], ["O", 0.8818, 0.7539, 0.6312], ["N", 0.7204, 0.9024, 0.3294], ["O", 0.4796, 0.1758, 0.2087], ["Ge", 0.6387, 0.7738, 0.3662], ["Ge", 0.6643, 0.5165, 0.6685], ["Hf", 0.4392, 0.7493, 0.0777], ["Ge", 0.7511, 0.1173, 0.259], ["Ge", 0.222, 0.4751, 0.2549], ["Ge", 0.4529, 0.6535, 0.7968], ["O", 0.1332, 0.6954, 0.6574], ["O", 0.0288, 0.6163, 0.9788], ["N", 0.5144, 0.3333, 0.0447], ["O", 0.4542, 0.7694, 0.8967], ["Ge", 0.2733, 0.6441, 0.6488], ["O", 0.5253, 0.0188, 0.4919], ["N", 0.2746, 0.2317, 0.1019], ["Hf", 0.705, 0.2623, 0.5308], ["N", 0.0828, 0.2949, 0.5615], ["N", 0.3756, 0.4261, 0.2469], ["O", 0.9588, 0.7956, 0.3491], ["O", 0.665, 0.1769, 0.3718], ["Ge", 0.225, 0.97, 0.4065], ["O", 0.9734, 0.147, 0.7243], ["O", 0.6092, 0.3718, 0.6789], ["O", 0.8195, 0.8303, 0.1088], ["O", 0.2068, 0.0541, 0.9421], ["Hf", 0.3011, 0.0516, 0.1299], ["O", 0.2945, 0.6098, 0.5011], ["O", 0.7641, 0.5096, 0.9972], ["Hf", 0.0531, 0.3129, 0.7428], ["O", 0.8516, 0.4386, 0.3102], ["O", 0.4425, 0.249, 0.79], ["O", 0.372, 0.8989, 0.1023], ["O", 0.3162, 0.2062, 0.4413], ["O", 0.4211, 0.9924, 0.7566], ["N", 0.5805, 0.5636, 0.8103]]}, "structure_after_r2scan": {"lattice_angstrom": [[11.37, 0.473, 0.223], [0.473, 11.992, -0.427], [0.223, -0.427, 10.785]], "sites_fractional": [["O", 0.2947, 0.6736, 0.022], ["Hf", 0.3201, 0.1681, 0.8482], ["O", 0.2443, 0.195, 0.6879], ["O", 0.6002, 0.6447, 0.6593], ["Ge", 0.4846, 0.5222, 0.2055], ["Ge", 0.9003, 0.2509, 0.1062], ["Ge", 0.4403, 0.3602, 0.6783], ["Ge", 0.397, 0.3027, 0.1712], ["Ge", 0.8788, 0.9147, 0.378], ["Hf", 0.4599, 0.9207, 0.6135], ["N", 0.9356, 0.1393, 0.9808], ["O", 0.5229, 0.794, 0.4516], ["O", 0.6009, 0.7771, 0.1834], ["O", 0.7881, 0.5474, 0.731], ["O", 0.3, 0.5989, 0.7669], ["O", 0.5083, 0.555, 0.0508], ["O", 0.1624, 0.2882, 0.9066], ["Hf", 0.9734, 0.7786, 0.9709], ["O", 0.6719, 0.0765, 0.8959], ["O", 0.7814, 0.1442, 0.6509], ["O", 0.6153, 0.4697, 0.2632], ["O", 0.7065, 0.2797, 0.9467], ["O", 0.3583, 0.0383, 0.2952], ["Ge", 0.2318, 0.278, 0.5556], ["O", 0.0238, 0.9158, 0.9024], ["N", 0.2492, 0.8456, 0.2963], ["O", 0.7262, 0.6502, 0.3813], ["O", 0.4512, 0.106, 0.9918], ["O", 0.0168, 0.4823, 0.7645], ["N", 0.1081, 0.0705, 0.4128], ["O", 0.893, 0.3319, 0.8278], ["O", 0.873, 0.2513, 0.4708], ["Hf", 0.4736, 0.1481, 0.4032], ["Hf", 0.8221, 0.1783, 0.8315], ["Hf", 0.5876, 0.4161, 0.9242], ["O", 0.3785, 0.7474, 0.65], ["O", 0.5949, 0.8684, 0.735], ["N", 0.897, 0.0381, 0.286], ["O", 0.5192, 0.2738, 0.5525], ["Hf", 0.9656, 0.1194, 0.5499], ["O", 0.6676, 0.0261, 0.1498], ["Ge", 0.7241, 0.5057, 0.3618], ["O", 0.9632, 0.5214, 0.5047], ["O", 0.3019, 0.3966, 0.6201], ["N", 0.3051, 0.9109, 0.5234], ["O", 0.0962, 0.7781, 0.1], ["O", 0.6668, 0.8489, 0.9668], ["Hf", 0.9476, 0.6145, 0.6589], ["Ge", 0.067, 0.0366, 0.9834], ["N", 0.1523, 0.6308, 0.2442], ["Hf", 0.9853, 0.3733, 0.4078], ["Hf", 0.8912, 0.4973, 0.9139], ["Ge", 0.1185, 0.7812, 0.2627], ["N", 0.1306, 0.0203, 0.1362], ["O", 0.8665, 0.6806, 0.8734], ["Hf", 0.7093, 0.7339, 0.7798], ["Hf", 0.3516, 0.7544, 0.4195], ["O", 0.6878, 0.4424, 0.5048], ["Ge", 0.0433, 0.0952, 0.2634], ["O", 0.2123, 0.4679, 0.0922], ["O", 0.4295, 0.6638, 0.2554], ["Hf", 0.5462, 0.9639, 0.8959], ["Hf", 0.607, 0.1845, 0.0499], ["O", 0.1333, 0.3999, 0.3049], ["N", 0.0096, 0.2419, 0.225], ["O", 0.9012, 0.971, 0.527], ["Hf", 0.1323, 0.3256, 0.0945], ["Ge", 0.7091, 0.8726, 0.1313], ["O", 0.7559, 0.2204, 0.1697], ["O", 0.9466, 0.3827, 0.0555], ["Ge", 0.1639, 0.6184, 0.0717], ["O", 0.826, 0.7459, 0.6505], ["N", 0.7355, 0.8852, 0.3206], ["O", 0.5041, 0.2003, 0.23], ["Ge", 0.6454, 0.7738, 0.3475], ["Ge", 0.6616, 0.4954, 0.6656], ["Hf", 0.4444, 0.7299, 0.0606], ["Ge", 0.754, 0.1006, 0.2628], ["Ge", 0.2267, 0.5025, 0.274], ["Ge", 0.4512, 0.6374, 0.7469], ["O", 0.0888, 0.7061, 0.6871], ["O", 0.0346, 0.6014, 0.9891], ["N", 0.5038, 0.3346, 0.0555], ["O", 0.5076, 0.7048, 0.8808], ["Ge", 0.2359, 0.672, 0.6502], ["O", 0.5147, 0.0313, 0.5122], ["N", 0.2759, 0.2231, 0.127], ["Hf", 0.707, 0.2567, 0.5509], ["N", 0.0755, 0.2993, 0.559], ["N", 0.3757, 0.4377, 0.2732], ["O", 0.9877, 0.8039, 0.3505], ["O", 0.6657, 0.1547, 0.393], ["Ge", 0.244, 0.9794, 0.3955], ["O", 0.9946, 0.1493, 0.7281], ["O", 0.6856, 0.3516, 0.7153], ["O", 0.8579, 0.8351, 0.0977], ["O", 0.2163, 0.0588, 0.9274], ["Hf", 0.3127, 0.0431, 0.1106], ["O", 0.2581, 0.6356, 0.4884], ["O", 0.723, 0.504, 0.9589], ["Hf", 0.0588, 0.3092, 0.7561], ["O", 0.85, 0.4301, 0.3064], ["O", 0.4402, 0.2845, 0.8113], ["O", 0.4221, 0.9006, 0.0335], ["O", 0.3166, 0.2279, 0.4275], ["O", 0.4188, 0.0237, 0.7697], ["N", 0.5105, 0.4849, 0.7441]]}, "run_times": ["r²SCAN and HSE06 on the channel's crystal in our DFT code (4 atoms): 11 s on 16 vCPUs (Intel Xeon).", "melt, quench and vibrations of the glass with PET-MAD, 6 runs (107 atoms): 1,203 to 3,453 s each on 4 vCPUs (AMD EPYC, Intel Xeon).", "r²SCAN relaxation of the glass in our DFT code, 6 runs (107 atoms): 319 to 1,498 s each on 16 vCPUs (Intel Xeon).", "levels of the glass in our DFT code, once with HSE06 and twice with dielectric-dependent PBE0, 6 runs (107 atoms): 570 to 1,308 s each on 16 vCPUs (Intel Xeon).", "melt and quench of the insulator on the channel with PET-MAD, 10 runs (289 atoms): 1,263 to 2,540 s each on 16 vCPUs (AMD EPYC).", "r²SCAN relaxation of the stack in our DFT code, 10 runs (379 atoms): 479 to 1,422 s each on 16 vCPUs (Intel Xeon)."]}